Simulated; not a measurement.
{"defect": "Si in place of C (an antisite)", "place": "5.3 Å into the 4H-SiC from interface 2, 4H-SiC(11-20) under nitrided SiO₂", "stack": "nitrided SiO₂ on 4H-SiC(11-20)", "series": ["Si on the C site of 4H-SiC in a stack of nitrided SiO₂ on 4H-SiC(11-20), by its depth at interface 2, 4H-SiC(11-20) under nitrided SiO₂"], "model": "The clean cell has 251 atoms and is 10.7 × 10.1 Å in the plane. It repeats 15 Å of 4H-SiC and 12 Å of amorphous SiO₂, with no vacuum. In the plane the 4H-SiC has r²SCAN's lattice constant (a = 3.078 Å). The film is one small, fully bonded network of about 2.3 g/cm³, which stands in for the glass. Each face has seven Si–O and one C–Si bonds to the film, with six threefold N atoms in place of C. The cell is one of 48 networks that were annealed by switching bonds under a model of springs, with four H atoms on chosen sorts of site. The learned potential PET-MAD relaxed the lowest, and r²SCAN chose among eight for a low energy, a clean gap, a small field in the channel and a usual density. The cell was aged until 47 anneals and pushes with PET-MAD proposed nothing that r²SCAN put 0.01 eV lower. r²SCAN then relaxed its atoms and its period. A real interface has many local structures, and this is only one.", "method": "Plane-wave PAW DFT in our DFT code, with waves that fade out about a cutoff of 510 eV and end at 561, the one k-point (¼, ¼, ¼) and 0.01 eV of Gaussian smearing. The meta-GGA r²SCAN and the screened hybrid HSE06 each relaxed all the atoms, at a fixed lattice. The learned potential PET-MAD, which knows no charge, relaxed 50 starts near this site and proposed 8 forms. Rough neutral single points, and then the relaxed states' orbitals, suggested which charges could be stable with the Fermi level between about -0.2 and 3.4 eV on HSE06's scale below. No charge past ±4 was tried, nor past ±2 in a cell that differs from the clean one only by an O atom or an added H. r²SCAN relaxed the likeliest forms, and some that were built by rule, with the charge +4, +3, +2, +1 or 0. In each charge that it held, it also relaxed any new form among the lowest two that another learned potential found from those forms and 32 or more distortions. That search had two rounds, whose starts and forms are counted together, repeats included. The second had more and other distortions, and handed up to twice as many forms to r²SCAN. HSE06 relaxed the lowest of them and further starts, with the charge +3, +2, +1 or 0. Each charge's lowest state was then solved again, in every functional, with a free spin and a search for lower electronic states. A charge counts only if it stays at the defect. Its periodic images are removed by this study's own solution of Komsa and Pasquarello's model, with a Gaussian charge and a fitted dipole between layers of calculated permittivity, lined up at the far atoms. As a check, HSE06 relaxed each state again in a cell of twice the area, without that search. A layer's band edges are calculated apart, in the same functional on a k-mesh, and lined up by the potential at its inner atoms. They are the bulk material's, and lack a thin layer's confinement, though a monolayer's are those of the lone sheet. A crystal's have r²SCAN's shift from spin–orbit coupling, which nothing else has, and a glass's lie in the tails of its bands. No energy has vibrations or temperature.", "known_errors": "Against 10 measured levels of dangling bonds at Si and SiC under SiO₂, HSE06 was 0.58 eV off on average (28% of the gap). That failed our check, as it did no better between like cases than predicting no change. On Si its +1/0 levels were on average 0.31 eV too low (28%), and its 0/−1 levels 0.13 eV too high (12%). On SiC those of a C adatom over a second-layer C, which may not be the measured centre, were 2.01 eV too high (62%). On the hollow site, which was tried afterwards, its +1/0 level was 0.43 eV too low (13%), and its 0/−1 level 0.92 eV too high (28%). Against 46 measured levels of main-group defects in bulk crystals, placed in the middle of such stacks' channels, HSE06 gave a value for 43, and was 0.13 eV off on average (7% of the gap). That missed our marks, but beat predicting no change between like cases. Against 24 measured levels of transition metals placed likewise, HSE06 was 0.18 eV off on average (13% of the gap). That passed our check. Against 9 measured levels in insulators, which are less surely assigned, HSE06 gave a value for 7, and was 0.54 eV off on average (8% of the insulator's calculated gap), mostly too low. That missed our marks, but beat predicting no change between like cases. Against 36 measured valence offsets at insulators, HSE06 was 0.73 eV off on average (36% of their size), mostly too low. That missed our marks, but beat predicting no change between like cases. HSE06's isotropic hyperfine couplings were a median of 22% from 9 measured ones. That missed our marks, but beat predicting no change between like cases. A 4×4 k-mesh moved r²SCAN's formation energies of seven defects by up to 0.03 eV (about 1%) in a stack on Si that is 12 Å wide, and a Si vacancy's by 0.18 eV (about 5%) in one of 11 Å. The search for forms had one round unless the method says two, and it can miss a lower one, above all in a glass. After one round, a harder search put some charge over 0.1 eV lower in r²SCAN in 18 of 70 random defects, by 0.55 eV on average (19% of those formation energies) and up to 1.3. After two, a third round did so in 8 of 50 others, by 0.47 eV on average (23% of those formation energies) and up to 1.0. A state with fewer than two unpaired electrons had our DFT code's light search for lower electronic states, and its standard one lowered none of 180 such states. In 139 defects, VASP's r²SCAN levels on the same structures differed by 0.02 eV on average (0.8% of the first layer's HSE06 gap).", "notes": ["At a level outside the gap of 4H-SiC, one of the two charges would in time give its carrier to those bands. It stays at the defect here, since this thin cell's gap is wider or its own atoms hold it."], "conventions": "Edges, levels and orbitals count from each functional's own valence edge of 4H-SiC, where that layer comes nearest to the defect. A formation energy has the Fermi level there, and exchanges atoms with Si and graphite. A solid element has its r²SCAN structure, a dense k-mesh, and no spin unless it's Cr, Mn, Fe, Co or Ni. Atoms keep their numbers in the clean stack. The near atoms' places count from the defect's centre, with z across the layers. Each is at its periodic image nearest that, so a bond may cross the cell's edge. An IAO charge is an atom's charge in our DFT code's intrinsic atomic orbitals. A distortion includes any shift of whole layers against each other, which so small a cell can exaggerate.", "the_site_in_the_clean_stack_in_HSE06": {"atoms": [{"atom": "C54", "bonds_angstrom": ["Si 1.876", "Si 1.884", "Si 1.886", "Si 1.890"], "bond_angles_degrees": [108.7, 109.4, 109.4, 109.4, 109.6, 110.2], "iao_charge": -1.05}]}, "band_edges_eV": {"HSE06": {"4H-SiC": {"valence": 0.0, "conduction": 3.13}, "amorphous SiO₂": {"valence": -2.6, "conduction": 4.88}}, "HISS": {"4H-SiC": {"valence": 0.0, "conduction": 3.67}, "amorphous SiO₂": {"valence": -2.97, "conduction": 5.57}}, "TASK": {"4H-SiC": {"valence": 0.0, "conduction": 2.96}, "amorphous SiO₂": {"valence": -2.42, "conduction": 6.07}}, "r²SCAN": {"4H-SiC": {"valence": 0.0, "conduction": 2.6}, "amorphous SiO₂": {"valence": -2.16, "conduction": 4.2}}, "G₀W₀ from HSE06, in the bulk crystal, on HSE06's scale, with no like correction to the defect's levels": {"known_error": "G₀W₀'s edges aren't shown to be better than the hybrids'. It has no vertex terms or vibrations, its gap of Si is 1.41 eV, or 26% over the 1.12 measured at room temperature, and a start from r²SCAN made seven crystals' gaps 6 to 15% narrower.", "4H-SiC": {"valence": -0.68, "conduction": 3.01}}}, "lowest held charges as the Fermi level rises through the gap of 4H-SiC": {"HSE06": ["+1", "0"], "HISS": ["+1", "0"], "TASK": ["+1", "0"], "r²SCAN": ["+1", "0"]}, "charge_transition_levels": [{"charges": "+2/+1", "eV": {"HSE06": -0.21, "HISS": -0.09, "TASK": -0.46, "r²SCAN": -0.39}, "against 4H-SiC": {"under the valence edge": ["HSE06", "HISS", "TASK", "r²SCAN"]}, "in_HSE06": {"both_charges_can_be_the_lowest": true, "mass_weighted_distortion_angstrom_root_u": 0.9, "from the edges of 4H-SiC, eV": {"over_valence": -0.21, "under_conduction": 3.35}, "from the edges of amorphous SiO₂, eV": {"over_valence": 2.38, "under_conduction": 5.09}, "at the fixed atoms of charge +2": {"vertical_level_eV": 0.15, "relaxation_energy_eV": 0.36}, "at the fixed atoms of charge +1": {"vertical_level_eV": -0.47, "relaxation_energy_eV": 0.26}, "eV in a cell of twice the area": -0.21}}, {"charges": "+1/0", "eV": {"HSE06": 0.25, "HISS": 0.4, "TASK": 0.02, "r²SCAN": 0.01}, "against 4H-SiC": {"in the gap": ["HSE06", "HISS", "TASK", "r²SCAN"]}, "in_HSE06": {"both_charges_can_be_the_lowest": true, "mass_weighted_distortion_angstrom_root_u": 0.9, "from the edges of 4H-SiC, eV": {"over_valence": 0.25, "under_conduction": 2.88}, "from the edges of amorphous SiO₂, eV": {"over_valence": 2.85, "under_conduction": 4.62}, "at the fixed atoms of charge +1": {"vertical_level_eV": 0.66, "relaxation_energy_eV": 0.41}, "at the fixed atoms of charge 0": {"vertical_level_eV": -0.08, "relaxation_energy_eV": 0.33}, "eV in a cell of twice the area": 0.25}}], "U = E(q+1) + E(q−1) − 2E(q), in eV, by q": {"+1": {"HSE06": 0.47, "HISS": 0.49, "TASK": 0.48, "r²SCAN": 0.4}}, "charge_states": [{"charge": "+2", "formation_energy_eV": {"HSE06": 4.11, "HISS": 4.0, "r²SCAN": 4.64}, "in_HSE06": {"net_spin_moment_mu_B": 2, "atoms": [{"atom": "Si252", "bonds_angstrom": {"Si53": 2.166, "Si35": 2.232, "Si67": 2.236, "Si49": 2.245}, "bond_angles_degrees": [106.6, 106.8, 107.5, 111.0, 111.5, 113.1], "iao_charge": 0.01}], "new_bonds_angstrom": {"Si35–Si252": 2.23, "Si49–Si252": 2.24, "Si53–Si252": 2.17, "Si67–Si252": 2.24}, "largest_move_of_a_host_atom_angstrom": {"within 5 Å": 0.34, "beyond": 0.06}, "hirshfeld_spins": {"Si252": 0.43, "Si49": 0.13, "Si35": 0.12, "Si67": 0.12}, "hyperfine_couplings_MHz": [{"atom": "Si252", "isotope": "Si-29", "isotropic": -0.5, "principal_values": [-24.1, -23.8, 46.5]}, {"atom": "Si67", "isotope": "Si-29", "isotropic": 10.0, "principal_values": [-8.4, 19.1, 19.3]}, {"atom": "C86", "isotope": "C-13", "isotropic": 7.5, "principal_values": [1.2, 2.7, 18.5]}, {"atom": "Si49", "isotope": "Si-29", "isotropic": 7.0, "principal_values": [-13.9, 17.5, 17.5]}], "localised_orbitals": [{"eV": -0.03, "spin": "down", "filling": 0.0, "share_on_the_near_atoms": 0.71, "largest_shares": {"Si252": 0.22, "Si49": 0.11, "C66": 0.07, "Si35": 0.06}}, {"eV": -0.01, "spin": "down", "filling": 0.0, "share_on_the_near_atoms": 0.71, "largest_shares": {"Si252": 0.22, "Si67": 0.1, "C86": 0.08, "Si35": 0.06}}], "included_correction_for_periodic_images_eV": 0.22, "near_atoms_angstrom": {"Si252": [0.01, -0.04, 0.01], "Si53": [-0.01, -2.21, -0.02], "Si35": [1.04, 0.79, -1.78], "Si49": [-2.08, 0.79, 0.0], "Si67": [1.05, 0.8, 1.8], "C22": [-0.03, 0.02, -3.11], "C66": [-2.69, 0.02, 1.57], "C86": [-0.01, 0.03, 3.12], "C34": [-2.7, 0.02, -1.57], "C74": [2.71, 0.03, 1.56], "C60": [1.82, -2.55, 0.0], "C42": [2.72, 0.04, -1.55], "C72": [-0.91, -2.55, 1.57], "C50": [-1.8, 2.61, 0.0], "C40": [-0.94, -2.57, -1.61], "Si57": [0.02, 3.18, 0.01], "C36": [0.94, 2.62, -1.56]}}, "change of HSE06's formation energy in a cell of twice the area, eV": 0.0, "higher_forms_without_the_electronic_search": {"HSE06": [{"eV_higher": 0.06, "net_spin_moment_mu_B": 0, "new_bonds_angstrom": {"Si35–Si252": 2.23, "Si49–Si252": 2.16, "Si53–Si252": 2.16, "Si67–Si252": 2.32}}], "r²SCAN": [{"eV_higher": 0.06, "net_spin_moment_mu_B": 0, "new_bonds_angstrom": {"Si35–Si252": 2.21, "Si49–Si252": 2.16, "Si53–Si252": 2.16, "Si67–Si252": 2.26}}]}}, {"charge": "+1", "formation_energy_eV": {"HSE06": 3.9, "HISS": 3.91, "r²SCAN": 4.25}, "in_HSE06": {"net_spin_moment_mu_B": 1, "atoms": [{"atom": "Si252", "bonds_angstrom": {"Si35": 2.164, "Si53": 2.166, "Si67": 2.172, "Si49": 2.255}, "bond_angles_degrees": [106.8, 107.0, 107.8, 110.7, 111.6, 112.6], "iao_charge": -0.12}], "new_bonds_angstrom": {"Si35–Si252": 2.16, "Si49–Si252": 2.25, "Si53–Si252": 2.17, "Si67–Si252": 2.17}, "largest_move_of_a_host_atom_angstrom": {"within 5 Å": 0.32, "beyond": 0.13}, "hirshfeld_spins": {"Si252": 0.23, "Si49": 0.15, "C66": 0.06, "C34": 0.06}, "hyperfine_couplings_MHz": [{"atom": "Si252", "isotope": "Si-29", "isotropic": -2.4, "principal_values": [-97.5, 45.1, 45.4]}, {"atom": "Si49", "isotope": "Si-29", "isotropic": -6.0, "principal_values": [-59.9, 21.0, 21.1]}, {"atom": "C34", "isotope": "C-13", "isotropic": 14.3, "principal_values": [6.9, 7.3, 28.8]}, {"atom": "C66", "isotope": "C-13", "isotropic": 13.2, "principal_values": [5.4, 5.8, 28.4]}], "localised_orbitals": [{"eV": 0.45, "spin": "down", "filling": 0.0, "share_on_the_near_atoms": 0.75, "largest_shares": {"Si252": 0.23, "Si49": 0.14, "C66": 0.06, "C34": 0.06}}], "included_correction_for_periodic_images_eV": 0.06, "near_atoms_angstrom": {"Si252": [0.04, -0.01, 0.0], "Si53": [-0.04, -2.18, -0.02], "Si35": [1.0, 0.76, -1.78], "Si67": [1.0, 0.77, 1.79], "Si49": [-2.07, 0.75, 0.0], "C60": [1.81, -2.53, 0.0], "C66": [-2.69, 0.02, 1.57], "C34": [-2.7, 0.02, -1.58], "C72": [-0.91, -2.55, 1.58], "C74": [2.72, 0.04, 1.57], "C50": [-1.79, 2.59, 0.0], "C42": [2.73, 0.05, -1.57], "Si57": [0.03, 3.16, 0.0], "C86": [0.0, 0.03, 3.17], "C40": [-0.94, -2.57, -1.62], "C22": [-0.02, 0.03, -3.18], "C36": [0.94, 2.62, -1.57]}}, "change of HSE06's formation energy in a cell of twice the area, eV": 0.0}, {"charge": "0", "formation_energy_eV": {"HSE06": 4.15, "HISS": 4.31, "r²SCAN": 4.27}, "in_HSE06": {"net_spin_moment_mu_B": 0, "atoms": [{"atom": "Si252", "bonds_angstrom": {"Si35": 2.151, "Si53": 2.152, "Si49": 2.154, "Si67": 2.156}, "bond_angles_degrees": [108.7, 108.9, 109.0, 109.7, 109.9, 110.6], "iao_charge": -0.26}], "new_bonds_angstrom": {"Si35–Si252": 2.15, "Si49–Si252": 2.15, "Si53–Si252": 2.15, "Si67–Si252": 2.16}, "largest_move_of_a_host_atom_angstrom": {"within 5 Å": 0.29, "beyond": 0.12}, "localised_orbitals": [{"eV": 0.01, "spin": "both", "filling": 1.0, "share_on_the_near_atoms": 0.66, "largest_shares": {"Si252": 0.2, "Si53": 0.1, "C40": 0.06, "C72": 0.05}}, {"eV": 0.08, "spin": "both", "filling": 1.0, "share_on_the_near_atoms": 0.66, "largest_shares": {"Si252": 0.18, "Si35": 0.1, "C22": 0.06, "C86": 0.06}}, {"eV": 0.12, "spin": "both", "filling": 1.0, "share_on_the_near_atoms": 0.66, "largest_shares": {"Si252": 0.18, "Si49": 0.11, "C50": 0.06, "C34": 0.05}}], "included_correction_for_periodic_images_eV": 0.0, "near_atoms_angstrom": {"Si252": [0.0, 0.0, 0.0], "Si35": [1.01, 0.74, -1.75], "Si53": [0.0, -2.15, -0.02], "Si49": [-2.02, 0.74, 0.0], "Si67": [1.01, 0.74, 1.75], "C72": [-0.91, -2.55, 1.57], "C60": [1.83, -2.55, 0.0], "Si57": [0.02, 3.15, 0.0], "C66": [-2.73, 0.03, 1.58], "C86": [0.0, 0.03, 3.16], "C74": [2.74, 0.03, 1.58], "C34": [-2.74, 0.03, -1.58], "C22": [-0.02, 0.03, -3.17], "C40": [-0.93, -2.57, -1.61], "C42": [2.75, 0.04, -1.58], "C50": [-1.81, 2.61, 0.0], "C36": [0.94, 2.61, -1.57]}}, "change of HSE06's formation energy in a cell of twice the area, eV": -0.01}], "to_add_to_HSE06's_formation_energies_eV": {"with Si from 4H-SiC that is in equilibrium with the element C": 0.55, "with C from 4H-SiC that is in equilibrium with the element Si": -0.55}, "charges_tried_and_not_held": {"HSE06": {"+3": "a hole lay in the stack's own filled states, wholly or in part"}, "r²SCAN": {"+4": "a hole lay in the stack's own filled states, wholly or in part", "+3": "a hole lay in the stack's own filled states, wholly or in part"}}, "agreement_of_the_functionals": {"formation_energies_of_one_sign": "3 of 3"}, "run_times": ["r²SCAN relaxation in our DFT code, 21 runs (251 atoms): 35 to 646 s each on 16 vCPUs (AMD EPYC, Intel Xeon).", "search of the defect's forms with the learned potential PET-MAD, 2 runs (251 atoms): 202 to 314 s each on 16 vCPUs (AMD EPYC, Intel Xeon).", "r²SCAN single point with a search for lower states in our DFT code, 4 runs (251 atoms): 76 to 562 s each on 16 vCPUs (AMD EPYC, Intel Xeon).", "r²SCAN rough single points on the proposed forms in our DFT code, 2 runs (251 atoms): 64 to 115 s each on 16 vCPUs (AMD EPYC).", "relaxations with a learned potential, and not DFT, 6 runs (251 atoms): 8 to 19 s each on one shared H100.", "HSE06 relaxation in our DFT code, 6 runs (251 atoms): 246 to 2,049 s each on 16 vCPUs (AMD EPYC, AMD EPYC 9755, Intel Xeon).", "HSE06 single point with a search for lower states in our DFT code (251 atoms): 25 s on one H200.", "HSE06 single point with a search for lower states in our DFT code, 3 runs (251 atoms): 698 to 5,831 s each on 16 vCPUs (AMD EPYC, Intel Xeon, Intel Xeon 6975P-C).", "HISS single point with a search for lower states in our DFT code, 3 runs (251 atoms): 44 to 83 s each on one H100.", "HISS single point with a search for lower states in our DFT code (251 atoms): 45 s on one H200.", "TASK single point with a search for lower states in our DFT code, 3 runs (251 atoms): 12 to 20 s each on one H100.", "TASK single point with a search for lower states in our DFT code (251 atoms): 71 s on 16 vCPUs (AMD EPYC).", "HSE06 single point with a search for lower states in our DFT code, 4 runs (251 atoms): 27 to 127 s each on one H100.", "HSE06 relaxation in our DFT code (502 atoms): 31 s on one H200.", "HSE06 relaxation in our DFT code, 3 runs (502 atoms): 32 to 58 s each on one H100."]}